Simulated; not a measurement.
{"material": "C2/m TaTe₂(20-1) on Pm-3m HfIr₃(111)", "family": "joints between two conductors", "design": {"substrate": "HfIr3", "film": "TaTe2", "fit": 1}, "method": "One abrupt interface between two stoichiometric slabs in vacuum, at 0 K, with the film strained to the substrate. Each crystal was relaxed beforehand in r²SCAN+rVV10 in VASP. The learned potential PET-MAD ranked its faces and endings, and with D3 chose the arrangement, and but for a ferromagnet set the film's thinning and inner displacements and each slab's far face, which DFT holds as they are. r²SCAN+rVV10 in our DFT code (PAW, 480 eV, dipole correction) relaxed up to 6 Å on each side of the interface, and the same atoms of each slab alone, for up to three pairs of endings. The values are those of the pair with the highest work of separation less what its two cuts cost in the potential.", "check_against_measurements": {"summary": "The works were compared with published values for 30 pairs. The 6 pairs of solid elements, whose values rest on estimated surface energies, were 0.27 J/m² off (root mean square), but the 24 of a metal on a carbide, nitride or boride, mostly measured as liquid drops and then raised by 28% (the median by which the solid metals' calculated surface energies exceed their liquids' measured surface tensions), were 1.3 J/m² too high on average, and their differences hardly beat predicting none (1.15 against 1.26 J/m²). The work functions of 41 faces, nearly all of elements, were 0.31 eV off, and 0.11 eV too low on average. Works between other compounds, and the distance, are unchecked. About a fifth of the library was added after this comparison: most of its magnets, ordered alloys and semimetals, every crystal of over 24 atoms, and those with Pr, Nd or a noble gas.", "properties": {"work of separation": {"bar": "missed, with an error in a change of 1.18 J/m², against a bar of 0.45 and 1.44 for predicting no change", "least_change_taken_as_resolved": "1.45 J/m²"}, "contact potential": {"bar": "missed, with an error in a change of 0.41 eV, against a bar of 0.30 and 0.82 for predicting no change", "least_change_taken_as_resolved": "0.45 eV"}}}, "warnings": ["Nothing tests whether the two crystals would react, or whether this interface could be grown. Other faces, endings or oxygen contents can give very different values."], "substrate": {"formula": "HfIr3", "space_group": "Pm-3m", "lattice_lengths_A": [3.926, 3.926, 3.926], "face": "(111)", "cells_in_the_ending": 1, "outer_planes_before_relaxing": "HfIr₃, HfIr₃ at 2.3 Å", "bare_work_function_eV": 4.92}, "film": {"formula": "TaTe2", "space_group": "C2/m", "lattice_lengths_A": [14.91, 3.671, 9.456], "face": "(20-1)", "cells_in_the_ending": 1, "outer_planes_before_relaxing": "Te₂, Te at 0.6 Å, Ta₃ at 2.0 Å", "bare_work_function_eV": 4.97}, "fit": "3 cells of TaTe₂(20-1) on 4 of HfIr₃(111), with [132] along [10-1], in 106.8 Å² and 150 atoms; the film is strained by +0.8% and −0.6% in the plane and −0.1% along its normal", "values": {"work_of_separation_J_per_m2": 1.73, "shortest_distance_across_A": 2.63, "contact_potential_eV": 0.05}, "standard_errors": {}, "definitions": {"work_of_separation_J_per_m2": "The energy to part the interface into two relaxed slabs, with the film still strained.", "shortest_distance_across_A": "The shortest distance between an atom of the substrate and one of the film.", "contact_potential_eV": "The film's work function less the substrate's, on the bare faces that join."}, "search": ["the learned potential PET-MAD, with D3's dispersion, relaxed 32 placings, and has a work of separation of 2.01 J/m² for this one", "HfIr₃ ends, before relaxing and in one cell of its face, in HfIr₃, HfIr₃ at 2.3 Å", "TaTe₂ ends, before relaxing and in one cell of its face, in Te₂, Te at 0.6 Å, Ta₃ at 2.0 Å"], "other_endings": [], "bonding": "shortest distance across 2.63 Å (Te–Ir, the film's atom first); contacts within 1.17 times their covalent radii and 0.7 Å of both atoms' shortest: Te–Ir 11.2 per nm² at 2.63–2.93 Å, Te–Hf 6.6 per nm² at 3.01–3.32 Å", "structure": {"cell_A": [[11.104, 0.0, 0.0], [-5.552, 9.617, 0.0], [0.0, 0.0, 38.4]], "symbols": "Hf Ir Ir Ir Hf Ir Ir Ir Hf Ir Ir Ir Hf Ir Ir Ir Hf Ir Ir Ir Hf Ir Ir Ir Hf Ir Ir Ir Hf Ir Ir Ir Hf Ir Ir Ir Hf Ir Ir Ir Hf Ir Ir Ir Hf Ir Ir Ir Hf Ir Ir Ir Hf Ir Ir Ir Hf Ir Ir Ir Hf Ir Ir Ir Hf Ir Ir Ir Hf Ir Ir Ir Hf Ir Ir Ir Hf Ir Ir Ir Hf Ir Ir Ir Hf Ir Ir Ir Hf Ir Ir Ir Hf Ir Ir Ir Te Te Te Ta Ta Ta Te Te Te Te Te Te Ta Ta Ta Te Te Te Te Te Te Ta Ta Ta Te Te Te Te Te Te Ta Ta Ta Te Te Te Te Te Te Ta Ta Ta Te Te Te Te Te Te Ta Ta Ta Te Te Te", "substrate_atoms": 96, "positions_from_the_learned_potential_A": [[2.78, 1.6, 7.03], [-1.39, 4.0, 7.01], [0.0, 1.6, 7.01], [1.38, 4.0, 7.01], [-0.01, 3.21, 9.21], [4.16, 0.8, 9.23], [2.77, 3.2, 9.22], [1.39, 0.81, 9.23], [0.0, -0.0, 11.5], [1.39, 2.4, 11.5], [2.78, -0.0, 11.5], [-1.39, 2.4, 11.5], [2.78, 1.61, 13.77], [-1.39, 4.01, 13.76], [-0.0, 1.6, 13.77], [1.4, 4.02, 13.77], [0.02, 3.21, 16.01], [4.17, 0.81, 16.06], [2.78, 3.22, 16.11], [1.39, 0.81, 16.04], [-0.0, 0.01, 18.24], [1.4, 2.38, 18.3], [-0.01, 4.83, 18.27], [9.71, 2.39, 18.2], [0.0, 6.41, 7.03], [-4.16, 8.81, 7.01], [-2.77, 6.41, 7.01], [-1.39, 8.81, 7.01], [-2.78, 8.02, 9.21], [1.39, 5.61, 9.23], [-0.0, 8.01, 9.22], [-1.39, 5.61, 9.23], [-2.78, 4.81, 11.5], [-1.39, 7.21, 11.5], [0.0, 4.81, 11.5], [-4.16, 7.21, 11.5], [0.01, 6.41, 13.76], [-4.17, 8.82, 13.78], [-2.78, 6.41, 13.77], [-1.38, 8.82, 13.78], [-2.77, 8.02, 16.03], [1.41, 5.6, 16.1], [0.02, 8.02, 16.06], [-1.38, 5.6, 16.03], [8.33, 4.8, 18.2], [-1.39, 7.21, 18.22], [-2.77, 9.61, 18.23], [-4.16, 7.21, 18.21], [8.33, 1.6, 7.03], [4.16, 4.0, 7.01], [5.55, 1.6, 7.01], [6.94, 4.0, 7.01], [5.55, 3.21, 9.21], [9.71, 0.8, 9.23], [8.33, 3.2, 9.22], [6.94, 0.81, 9.23], [5.55, -0.0, 11.5], [6.94, 2.4, 11.5], [8.33, -0.0, 11.5], [4.16, 2.4, 11.5], [8.32, 1.6, 13.74], [4.16, 4.01, 13.77], [5.55, 1.6, 13.77], [6.94, 4.01, 13.76], [5.53, 3.21, 16.01], [9.72, 0.8, 16.02], [8.33, 3.21, 16.01], [6.93, 0.8, 16.03], [5.56, 0.0, 18.29], [6.94, 2.4, 18.2], [5.56, 4.82, 18.26], [4.17, 2.38, 18.33], [5.55, 6.41, 7.03], [1.39, 8.81, 7.01], [2.78, 6.41, 7.01], [4.16, 8.81, 7.01], [2.77, 8.02, 9.21], [6.94, 5.61, 9.23], [5.55, 8.01, 9.22], [4.17, 5.61, 9.23], [2.78, 4.81, 11.5], [4.16, 7.21, 11.5], [5.55, 4.81, 11.5], [1.39, 7.21, 11.5], [5.54, 6.41, 13.76], [1.39, 8.81, 13.77], [2.78, 6.4, 13.77], [4.16, 8.82, 13.76], [2.77, 8.0, 16.02], [6.93, 5.6, 16.02], [5.54, 8.01, 16.04], [4.15, 5.6, 16.09], [2.78, 4.81, 18.39], [4.18, 7.22, 18.28], [2.77, 9.6, 18.21], [1.37, 7.22, 18.33], [-0.9, 2.71, 31.39], [2.69, 2.63, 31.33], [4.63, 5.9, 30.88], [10.57, 0.78, 29.48], [0.91, 3.74, 29.41], [4.23, 3.53, 29.35], [6.46, 4.82, 27.98], [1.02, 1.67, 27.49], [2.72, 4.79, 27.45], [4.72, 5.95, 24.47], [-1.04, 2.67, 24.62], [2.8, 2.58, 24.04], [5.09, 3.81, 22.75], [8.33, 3.72, 22.61], [0.52, 3.69, 22.73], [2.8, 4.88, 21.38], [6.46, 4.85, 20.73], [0.98, 1.74, 20.85], [-2.75, 5.91, 31.39], [0.84, 5.84, 31.33], [2.78, 9.1, 30.88], [8.72, 3.98, 29.48], [-0.94, 6.95, 29.41], [2.38, 6.73, 29.35], [4.61, 8.02, 27.98], [-0.83, 4.87, 27.49], [0.86, 8.0, 27.45], [2.82, 9.29, 24.63], [-2.78, 5.84, 24.55], [0.91, 6.05, 24.15], [3.05, 7.39, 22.75], [6.71, 6.88, 22.59], [-1.33, 6.86, 22.52], [0.96, 7.99, 20.97], [4.7, 8.08, 20.79], [-0.87, 4.83, 20.75], [-4.6, 9.12, 31.39], [-1.02, 9.05, 31.33], [6.48, 2.69, 30.88], [6.87, 7.19, 29.48], [2.76, 0.54, 29.41], [6.08, 0.32, 29.35], [8.31, 1.61, 27.98], [-2.68, 8.08, 27.49], [4.57, 1.58, 27.45], [6.62, 2.67, 24.62], [-4.75, 9.1, 24.3], [-0.77, 9.15, 24.02], [6.92, 0.84, 22.53], [9.93, 0.77, 22.55], [2.63, 0.15, 22.47], [4.61, 1.7, 20.94], [8.39, 1.76, 20.45], [-2.81, 7.94, 20.42]], "relaxed_positions_A": [[2.78, 1.6, 7.03], [-1.39, 4.0, 7.01], [0.0, 1.6, 7.01], [1.38, 4.0, 7.01], [-0.01, 3.21, 9.21], [4.16, 0.8, 9.23], [2.77, 3.2, 9.22], [1.39, 0.81, 9.23], [0.0, 0.0, 11.5], [1.39, 2.4, 11.5], [2.78, 0.0, 11.5], [-1.39, 2.4, 11.5], [2.78, 1.61, 13.77], [-1.38, 4.0, 13.77], [-0.0, 1.6, 13.77], [1.4, 4.01, 13.77], [0.02, 3.2, 16.02], [4.18, 0.79, 16.06], [2.78, 3.22, 16.09], [1.38, 0.79, 16.03], [-0.0, 0.01, 18.24], [1.41, 2.36, 18.28], [-0.02, 4.83, 18.26], [9.71, 2.38, 18.18], [0.0, 6.41, 7.03], [-4.16, 8.81, 7.01], [-2.77, 6.41, 7.01], [-1.39, 8.81, 7.01], [-2.78, 8.02, 9.21], [1.39, 5.61, 9.23], [-0.0, 8.01, 9.22], [-1.39, 5.61, 9.23], [-2.78, 4.81, 11.5], [-1.39, 7.21, 11.5], [0.0, 4.81, 11.5], [-4.16, 7.21, 11.5], [0.01, 6.41, 13.77], [-4.16, 8.81, 13.77], [-2.77, 6.4, 13.77], [-1.38, 8.81, 13.77], [-2.77, 8.01, 16.02], [1.41, 5.6, 16.09], [0.01, 8.02, 16.05], [-1.39, 5.6, 16.03], [8.34, 4.78, 18.22], [-1.39, 7.21, 18.23], [-2.77, 9.6, 18.24], [-4.14, 7.22, 18.23], [8.33, 1.6, 7.03], [4.16, 4.0, 7.01], [5.55, 1.6, 7.01], [6.94, 4.0, 7.01], [5.55, 3.21, 9.21], [9.71, 0.8, 9.23], [8.33, 3.2, 9.22], [6.94, 0.81, 9.23], [5.55, 0.0, 11.5], [6.94, 2.4, 11.5], [8.33, 0.0, 11.5], [4.16, 2.4, 11.5], [8.33, 1.59, 13.74], [4.17, 4.01, 13.78], [5.56, 1.6, 13.77], [6.94, 4.0, 13.76], [5.54, 3.2, 16.03], [9.74, 0.78, 16.01], [8.33, 3.21, 16.0], [6.92, 0.78, 16.03], [5.57, 0.0, 18.3], [6.94, 2.38, 18.2], [5.58, 4.82, 18.27], [4.18, 2.36, 18.34], [5.55, 6.41, 7.03], [1.39, 8.81, 7.01], [2.78, 6.41, 7.01], [4.16, 8.81, 7.01], [2.77, 8.02, 9.21], [6.94, 5.61, 9.23], [5.55, 8.01, 9.22], [4.17, 5.61, 9.23], [2.78, 4.81, 11.5], [4.16, 7.21, 11.5], [5.55, 4.81, 11.5], [1.39, 7.21, 11.5], [5.55, 6.4, 13.76], [1.39, 8.81, 13.77], [2.78, 6.4, 13.77], [4.17, 8.81, 13.76], [2.78, 7.99, 16.03], [6.95, 5.6, 16.03], [5.55, 8.01, 16.03], [4.15, 5.59, 16.08], [2.79, 4.81, 18.36], [4.21, 7.21, 18.29], [2.78, 9.57, 18.2], [1.36, 7.24, 18.34], [-1.01, 2.67, 31.42], [2.57, 2.6, 31.35], [4.51, 5.86, 30.91], [10.45, 0.74, 29.5], [0.79, 3.7, 29.44], [4.12, 3.49, 29.37], [6.35, 4.78, 28.01], [0.9, 1.63, 27.52], [2.6, 4.75, 27.47], [4.76, 5.96, 24.58], [-0.99, 2.72, 24.68], [2.83, 2.62, 24.08], [5.08, 3.88, 22.78], [8.37, 3.71, 22.63], [0.55, 3.68, 22.73], [2.8, 4.88, 21.37], [6.47, 4.85, 20.75], [0.98, 1.75, 20.82], [-2.86, 5.87, 31.42], [0.72, 5.8, 31.35], [2.66, 9.06, 30.91], [8.6, 3.94, 29.5], [-1.06, 6.91, 29.44], [2.27, 6.7, 29.37], [4.5, 7.98, 28.01], [-0.95, 4.84, 27.52], [0.75, 7.96, 27.47], [2.82, 9.29, 24.62], [-2.76, 5.87, 24.57], [0.94, 6.05, 24.15], [3.15, 7.32, 22.8], [6.72, 6.88, 22.62], [-1.3, 6.85, 22.55], [0.99, 8.01, 21.02], [4.7, 8.1, 20.82], [-0.85, 4.85, 20.75], [-4.71, 9.08, 31.42], [-1.13, 9.01, 31.35], [6.36, 2.65, 30.91], [6.75, 7.15, 29.5], [2.64, 0.5, 29.44], [5.97, 0.28, 29.37], [8.2, 1.57, 28.01], [-2.8, 8.04, 27.52], [4.45, 1.55, 27.47], [6.62, 2.72, 24.65], [-4.75, 9.12, 24.34], [-0.77, 9.19, 23.99], [6.93, 0.9, 22.56], [9.95, 0.88, 22.59], [2.56, 0.21, 22.5], [4.61, 1.71, 20.98], [8.42, 1.8, 20.47], [-2.79, 7.98, 20.47]], "largest_force_eV_per_A": 0.051}, "run_times": ["structure search with the learned potential PET-MAD and D3 (150 atoms): 183 s on 16 vCPUs (AMD EPYC).", "r²SCAN+rVV10 relaxation of a slab in our DFT code, 3 runs (54 to 150 atoms): 130 to 673 s each on 16 vCPUs (AMD EPYC, Intel Xeon).", "r²SCAN+rVV10 single point of a slab in our DFT code (150 atoms): 504 s on 60 vCPUs (AMD EPYC).", "r²SCAN+rVV10 single point of a slab in our DFT code, 2 runs (54 to 96 atoms): 74 to 350 s each on 16 vCPUs (AMD EPYC, Intel Xeon)."]}